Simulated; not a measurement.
{"material": "amorphous Sn₅₅Zn₄₅ oxide", "family": "amorphous oxide semiconductors", "design": {"base": "Zn", "second": "Sn", "second_percent": 55, "third": null, "third_percent": 0, "fourth": null, "fourth_percent": 0}, "nominal_atomic_percent": {"O": 60.78, "Sn": 21.57, "Zn": 17.65}, "method": "One cell of this glass, which learned potentials quenched from the melt and DFT then relaxed. One cell's values scatter about the glass's. Springs kept the hot anions from pairing. So fast a quench leaves more disorder than a real glass has, and the composition may really crystallise or unmix. VASP then calculated the cells in r²SCAN+rVV10 at one k-point, without spin. A cell counts as relaxed if no force is over 0.15 eV/Å. A learned potential proposes how the ions follow a strain or a field, and directions in which it slides are pinned. That can leave one cell's modulus a fifth too high. The moduli are Voigt's averages, an upper bound. Neighbours are counted within 1.32 times the cation's usual distance to its three nearest anions, and their means are over the cations. The mean bond length averages each kind of bond's median. The formation energy is from the elements' crystals and molecules, whose runs had their own cutoff and k-meshes, with no correction. The electrons' responses are plain r²SCAN's. The spectrum is of independent electrons on a finer mesh, with the empty bands raised by HSE06's shift. Tauc's line is fitted where α is 30,000 to 200,000 per cm, and no gap is given where it ends well below the cells' lowest transitions. The index is at 633 nm, from ε∞ in a finite field, with that spectrum's dispersion.", "check_against_measurements": {"summary": "Against measurements on dense films and bulk glasses of oxides and oxynitrides, this method's mean error, and its root-mean-square error in a change, were: density 1% low and 5% (45 cases); Young's modulus 18% low and 21% (29 cases); index 1% high and 3% (34 cases); dielectric constant κ 3% low and 37% (76 cases); Tauc gap 13% low and 23% (31 cases, and 1 with no value). Over amorphous materials of all sorts, they were 1% high and 2% for 50 bond lengths, and 1% high and 13% for 53 coordination numbers. No formation energy or thermal conductivity was compared.", "properties": {"density": {"bar": "met", "least_change_taken_as_resolved": "12%"}, "Young's modulus": {"bar": "missed, with an error in a change of 21% (23% among films), against a bar of 11% and 64% for predicting no change", "least_change_taken_as_resolved": "26%"}, "refractive index": {"bar": "missed, with an error in a change of 4.1% among films, against a bar of 3.5% and 19% for predicting no change", "least_change_taken_as_resolved": "7%"}, "dielectric constant κ": {"bar": "missed, with an error in a change of 37% (45% among films), against a bar of 15% and 90% for predicting no change", "least_change_taken_as_resolved": "57%"}, "mean bond length": {"bar": "missed, with an error in a change of 2.7% among films, against a bar of 2% and 22% for predicting no change", "least_change_taken_as_resolved": "4%"}, "mean coordination number": {"bar": "missed, with an error in a change of 13% (15% among films), against a bar of 10% and 69% for predicting no change", "least_change_taken_as_resolved": "17%"}}}, "atoms_in_the_cell": {"O": 62, "Sn": 22, "Zn": 18}, "density_g_per_cm3": 6.319, "youngs_modulus_gpa": 111.848, "mean_coordination": 5.175, "mean_bond_length_angstrom": 2.045, "formation_energy_ev_per_atom": -1.695, "bulk_modulus_gpa": 112.11, "shear_modulus_gpa": 41.931, "failures": [], "structure_from_the_learned_potential": {"cubic_cell_side_angstrom": 10.798, "positions_angstrom": {"O": [[0.329, 5.838, 2.826], [10.425, 2.476, 2.208], [4.407, 8.34, 3.283], [9.276, 6.434, 4.673], [2.339, 10.391, 7.119], [8.019, 4.844, 6.792], [0.945, 6.655, 9.901], [10.389, 3.314, 9.739], [5.073, 2.962, 8.156], [4.87, 0.453, 6.571], [6.05, 4.503, 0.557], [3.803, 3.856, 2.426], [1.34, 4.205, 1.235], [3.103, 0.15, 3.931], [7.083, 4.053, 4.193], [1.047, 4.833, 5.168], [0.551, 8.22, 7.508], [0.107, 0.691, 5.103], [7.312, 7.967, 2.674], [5.468, 5.894, 3.01], [8.741, 6.068, 9.812], [9.708, 9.124, 9.634], [5.198, 2.081, 3.949], [4.275, 0.239, 9.117], [1.964, 2.43, 3.855], [3.648, 9.59, 1.208], [5.495, 7.055, 0.483], [2.211, 2.487, 6.876], [8.732, 10.278, 1.455], [4.692, 1.374, 0.863], [2.122, 1.296, 1.425], [6.74, 9.732, 4.89], [4.656, 4.533, 5.806], [3.541, 8.241, 8.971], [1.46, 9.843, 10.227], [6.457, 9.498, 10.738], [7.462, 3.428, 9.294], [10.562, 7.85, 1.474], [0.804, 9.986, 2.437], [10.537, 0.759, 7.942], [9.748, 3.544, 4.311], [2.637, 5.975, 7.188], [3.994, 8.149, 6.197], [7.519, 0.725, 9.559], [9.428, 9.09, 4.345], [8.095, 1.109, 4.036], [6.178, 10.478, 2.425], [10.456, 5.534, 7.655], [9.928, 3.017, 6.951], [1.542, 8.103, 4.348], [8.419, 4.999, 2.193], [8.353, 10.409, 6.97], [10.38, 0.902, 10.792], [7.712, 2.187, 1.199], [8.503, 7.89, 7.715], [6.759, 7.031, 5.398], [6.107, 8.893, 8.075], [3.723, 5.092, 10.15], [2.127, 1.872, 9.668], [2.818, 6.787, 1.601], [5.701, 6.036, 8.347], [7.294, 2.008, 6.383]], "Sn": [[10.552, 7.623, 3.569], [4.373, 5.49, 1.31], [7.985, 9.902, 3.219], [6.58, 0.614, 0.668], [3.62, 1.836, 2.719], [5.532, 4.341, 9.46], [0.762, 3.936, 3.34], [0.809, 9.997, 8.331], [6.168, 0.843, 5.139], [7.384, 6.086, 3.651], [1.041, 6.219, 1.001], [2.652, 9.23, 2.994], [0.799, 2.479, 0.338], [10.113, 7.133, 8.777], [9.894, 4.804, 5.892], [7.82, 9.621, 8.811], [3.109, 0.277, 10.715], [8.377, 3.002, 2.929], [5.55, 8.634, 1.648], [9.382, 1.218, 6.244], [10.525, 9.814, 0.681], [4.204, 9.619, 7.619]], "Zn": [[2.602, 4.256, 6.252], [4.525, 6.26, 6.706], [8.856, 2.124, 10.298], [4.999, 4.205, 3.937], [2.728, 6.449, 9.06], [8.273, 8.674, 5.907], [5.317, 7.704, 9.503], [7.243, 6.509, 7.288], [6.499, 3.861, 6.138], [5.381, 8.281, 4.875], [1.99, 7.555, 6.226], [2.048, 0.963, 5.58], [6.682, 1.884, 8.233], [3.554, 1.792, 8.06], [0.48, 0.952, 3.237], [7.768, 5.429, 0.468], [9.033, 4.383, 8.63], [0.675, 2.519, 8.151]]}}, "structure_relaxed_by_dft": {"cubic_cell_side_angstrom": 10.79, "positions_angstrom": {"O": [[0.311, 5.821, 2.813], [10.419, 2.481, 2.202], [4.402, 8.325, 3.282], [9.269, 6.422, 4.672], [2.344, 10.396, 7.113], [8.025, 4.838, 6.79], [0.94, 6.666, 9.892], [10.391, 3.321, 9.736], [5.074, 2.966, 8.141], [4.859, 0.468, 6.559], [6.026, 4.484, 0.564], [3.77, 3.853, 2.434], [1.352, 4.203, 1.221], [3.114, 0.135, 3.92], [7.078, 4.051, 4.199], [1.06, 4.843, 5.153], [0.545, 8.222, 7.492], [0.099, 0.681, 5.099], [7.311, 7.958, 2.669], [5.461, 5.887, 3.006], [8.75, 6.064, 9.812], [9.693, 9.113, 9.633], [5.188, 2.082, 3.953], [4.298, 0.242, 9.11], [1.958, 2.411, 3.857], [3.65, 9.577, 1.196], [5.473, 7.041, 0.485], [2.215, 2.484, 6.862], [8.716, 10.272, 1.453], [4.696, 1.374, 0.861], [2.127, 1.29, 1.42], [6.735, 9.728, 4.892], [4.653, 4.537, 5.81], [3.534, 8.257, 8.966], [1.459, 9.837, 10.222], [6.462, 9.475, 10.721], [7.45, 3.437, 9.303], [10.541, 7.845, 1.472], [0.803, 9.972, 2.43], [10.529, 0.765, 7.946], [9.753, 3.527, 4.317], [2.625, 5.972, 7.19], [3.984, 8.148, 6.191], [7.521, 0.729, 9.556], [9.422, 9.078, 4.343], [8.086, 1.11, 4.028], [6.169, 10.466, 2.423], [10.469, 5.536, 7.642], [9.931, 3.019, 6.952], [1.539, 8.082, 4.338], [8.412, 4.989, 2.19], [8.346, 10.404, 6.969], [10.368, 0.904, 0.003], [7.705, 2.18, 1.21], [8.492, 7.882, 7.712], [6.758, 7.027, 5.393], [6.1, 8.891, 8.059], [3.704, 5.088, 10.141], [2.132, 1.869, 9.653], [2.796, 6.787, 1.611], [5.696, 6.038, 8.344], [7.297, 2.005, 6.384]], "Sn": [[10.537, 7.607, 3.563], [4.354, 5.48, 1.317], [7.979, 9.893, 3.22], [6.583, 0.605, 0.666], [3.617, 1.828, 2.716], [5.516, 4.346, 9.452], [0.772, 3.929, 3.337], [0.815, 9.993, 8.324], [6.17, 0.848, 5.136], [7.377, 6.078, 3.645], [1.025, 6.21, 0.992], [2.648, 9.21, 2.98], [0.805, 2.472, 0.338], [10.104, 7.131, 8.763], [9.897, 4.798, 5.886], [7.814, 9.614, 8.803], [3.115, 0.273, 10.697], [8.371, 2.999, 2.936], [5.546, 8.62, 1.648], [9.379, 1.219, 6.25], [10.51, 9.805, 0.677], [4.204, 9.621, 7.607]], "Zn": [[2.603, 4.257, 6.25], [4.509, 6.267, 6.708], [8.848, 2.143, 10.299], [4.983, 4.199, 3.942], [2.721, 6.464, 9.058], [8.267, 8.661, 5.906], [5.316, 7.708, 9.498], [7.234, 6.499, 7.276], [6.492, 3.863, 6.153], [5.377, 8.274, 4.876], [1.982, 7.549, 6.216], [2.044, 0.964, 5.56], [6.688, 1.889, 8.234], [3.568, 1.784, 8.029], [0.466, 0.943, 3.231], [7.757, 5.4, 0.455], [9.033, 4.372, 8.615], [0.693, 2.528, 8.147]]}}, "run_times": ["melt and quench on the learned potential PET-MAD-S 1.6, 6 runs (102 atoms): 6,134 to 10,023 s each on 4 vCPUs (AMD EPYC, Intel Xeon).", "r²SCAN+rVV10 relaxation in VASP, 6 runs (102 atoms): 880 to 1,685 s each on 16 vCPUs (AMD EPYC).", "r²SCAN response to a field in VASP, 4 runs (102 atoms): 1,778 to 3,283 s each on 16 vCPUs (AMD EPYC, Intel Xeon).", "r²SCAN+rVV10 force constants in VASP, 4 runs (102 atoms): 1,636 to 2,735 s each on 16 vCPUs (AMD EPYC, Intel Xeon).", "r²SCAN+rVV10 elastic constants in VASP, 6 runs (102 atoms): 2,613 to 3,993 s each on 16 vCPUs (AMD EPYC, Intel Xeon).", "HSE06 levels in VASP, 4 runs (102 atoms): 275 to 459 s each on 16 vCPUs (AMD EPYC, Intel Xeon).", "r²SCAN optical spectrum in VASP, 4 runs (102 atoms): 1,607 to 1,860 s each on 16 vCPUs (AMD EPYC, Intel Xeon)."]}